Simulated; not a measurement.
{"subject": "Diffusion of one Mo adatom at an A step (with a square microfacet) of Ir(111)", "series": ["Adatoms at an A step (with a square microfacet) of Ir(111), in which the adatom changes", "Mo adatoms at an A step (with a square microfacet) of metals' close-packed faces, in which the substrate's metal changes"], "substrate": "The cell has Ir₈₀ and one adatom, in 10.84 × 11.18 Å at 90°, and is 24.3 Å high. It was cut from the fcc crystal (a = 3.834 Å in r²SCAN+rVV10), with close-packed rows along x, and its lowest 40 atoms are held. The slab is the vicinal (3 2 2) face, whose straight steps have no kinks and lie only four or five rows apart. The clean slab was relaxed in each semilocal method, also from one random shake, which found nothing lower by over 0.02 eV. No other reconstruction was tried, whatever the real face does.", "method": {"r²SCAN+rVV10": "Plane-wave PAW in the DFT code, with a cutoff of 570 eV (the middle of a smooth one), 3 × 3 k-points centred on Γ, Gaussian smearing of 0.15 eV extrapolated to zero, and a dipole correction. Spin is collinear, with a free moment. Each site and saddle is converged to 0.03 eV/Å on DFT's own forces, and each saddle's DFT curvature along its path is negative or nearly zero, unless a doubt says otherwise. Forces had an SCF tolerance of 1e-6 eV an atom, which is looser than the default. Each energy had the default, and the program's search for lower electronic states.", "PBEsol": "Converged in the same way at its own lattice constant (-0.1%), with a cutoff of 420 eV. Its points began at r²SCAN+rVV10's, and it had no search of its own for other sites or paths.", "RPBE": "Converged in the same way at its own lattice constant (+1.4%), with a cutoff of 420 eV. Its points began at r²SCAN+rVV10's, and it had no search of its own for other sites or paths.", "search": "The learned potential PET-MAD-S v1.6.0 and then PET-OMAD-S v1.0.0, corrected to this case's 41 r²SCAN+rVV10 points, proposed the structures. From 18 unlike places it found 7 sites and traced 5 paths between sites, and 2 exchanges with one surface atom, of which DFT followed the lowest if it came within about 0.6 eV of the hops. Every energy here is DFT's, but which sites a saddle joins, and the stability of each point in other directions, rest on that corrected potential.", "left_out": "The energies have no zero-point or thermal part, and no spin–orbit coupling. The cell is neutral, and the surface has no defects but those named."}, "known_errors": ["Against 5 measured barriers along steps, r²SCAN+rVV10's median error is 35% (0.27 eV), and against 10 measured Ehrlich–Schwoebel barriers it is 0.15 eV (120% of their mean size), with 0.68 eV the worst. PBEsol's are 39% and 136%, and RPBE's 30% and 98%. Always guessing the median measured value would err by 18% and 0.05 eV (44%), so both miss our marks. It was noticed afterwards that one measured descent probably counts from a trap at the step's brink. Counted so, r²SCAN+rVV10's median error falls to 0.10 eV (85%), which still misses. Real steps have kinks, at which descent can be easier. On flat faces, mostly of metals, r²SCAN+rVV10's barriers have a median error of 26% against 87 measurements, which misses our mark of 20%.", "Against 26 measured adsorption energies of metal atoms, nearly all on metals, r²SCAN+rVV10's median error is 26% (0.53 eV; always guessing the measured median gives 15%), and it binds too strongly in 21. That misses our mark of 10%.", "A harder search from other starts, begun on another potential, was made for 7 random cases of this sort (1 slower one had not ended, and may do worse). It changed none of 27 barriers by over 0.03 eV, and 1 more had a value in only one of the searches. Rearranged structures are only met by chance, and it met one over 0.1 eV below the usual search's lowest in none of those cases.", "In 4 random cases at steps, one more layer with a finer k-mesh and more vacuum changed barriers by a mean of 0.02 eV (4% of their mean size) and at most 0.05 eV, and adsorption energies by a mean of 0.01 eV (1% or less of their mean size) and at most 0.01 eV. It changed one case's Ehrlich–Schwoebel barriers by more, from +0.09 to -0.06 eV by a hop, and from -0.07 to -0.16 by exchange. Wider terraces weren't tried. "], "meanings": "An adsorption energy is from the clean slab and the free atom, and is negative where the atom binds. The terrace's hop runs along the step, between the first and second rows behind the edge's own. A barrier for descending counts from the lowest site at the brink, or from the terrace's if the brink has none. An Ehrlich–Schwoebel barrier is the descent's saddle less that of the terrace's hop. In an exchange the adatom takes the place of an atom of the edge, and pushes it out to the step's foot. Exchange on the terrace and along the foot isn't covered, though on some (100) faces it is the terrace's easier move.", "energies_eV": {"barrier for hopping on the terrace": {"r²SCAN+rVV10": 0.587, "PBEsol": 0.604, "RPBE": 0.567}, "barrier for hopping along the step's foot": {"r²SCAN+rVV10": 1.258, "PBEsol": 1.248, "RPBE": 1.179}, "barrier for descending by a hop": {"r²SCAN+rVV10": 0.889, "PBEsol": 1.072, "RPBE": 0.898}, "Ehrlich–Schwoebel barrier, by a hop": {"r²SCAN+rVV10": 0.195, "PBEsol": 0.32, "RPBE": 0.207}, "barrier for descending by exchange": {"r²SCAN+rVV10": 0.594, "PBEsol": 0.669, "RPBE": 0.576}, "Ehrlich–Schwoebel barrier, by exchange": {"r²SCAN+rVV10": -0.101, "PBEsol": -0.083, "RPBE": -0.115}, "energy at the step's foot, from the terrace": {"r²SCAN+rVV10": -1.575, "PBEsol": -1.569, "RPBE": -1.31}, "adsorption energy at the step's foot": {"r²SCAN+rVV10": -6.512, "PBEsol": -7.492, "RPBE": -6.001}}, "agreement_between_methods": ["The barrier for hopping along the step's foot spans 0.079 eV among these 3 methods, or 6% of their mean size.", "The adsorption energy at the step's foot spans 1.491 eV among these 3 methods, or 22% of their mean size.", "Of descent by a hop and descent by exchange, descent by exchange is lower in r²SCAN+rVV10, PBEsol and RPBE.", "They agree on the sign of each energy that more than one of them gives."], "rates_per_second": {"about": "At 25, 100, 250 and 400 °C, for crossing one copy of that saddle from the site that its barrier counts from, by transition-state theory with no tunnelling or recrossing. Every method takes r²SCAN+rVV10's prefactors, which treat the adatom alone, on a held slab, as a quantum harmonic oscillator. The prefactors haven't been checked against measurements, and an error of 0.1 eV in a barrier changes a rate 49-fold at 25 °C and 5.6-fold at 400 °C.", "hopping on the terrace": {"prefactor": "3.8e12, 3.8e12, 3.8e12, 3.8e12 (from vibrations of 4.4, 4.4 and 8.1 THz at the site, and 5.3 and 7.9 THz across the saddle)", "r²SCAN+rVV10": "4.6e2, 4.5e4, 8.4e6, 1.5e8", "PBEsol": "2.4e2, 2.7e4, 5.8e6, 1.1e8", "RPBE": "1.0e3, 8.4e4, 1.3e7, 2.2e8", "fastest_over_slowest": "4.2, 3.2, 2.3, 1.9"}, "hopping along the step's foot": {"prefactor": "9.8e12, 9.6e12, 9.4e12, 9.4e12 (from vibrations of 4.3, 4.6 and 7.1 THz at the site, and 3.3 and 4.7 THz across the saddle)", "r²SCAN+rVV10": "5.3e-9, 9.8e-5, 7.2e0, 3.6e3", "PBEsol": "7.9e-9, 1.3e-4, 9.0e0, 4.2e3", "RPBE": "1.2e-7, 1.1e-3, 4.1e1, 1.4e4", "fastest_over_slowest": "22, 12, 5.8, 3.9"}, "descending by a hop": {"prefactor": "4.9e12, 4.9e12, 4.8e12, 4.8e12 (from vibrations of 3.9, 4.5 and 8.0 THz at the site, and 4.6 and 6.4 THz across the saddle)", "r²SCAN+rVV10": "4.6e-3, 4.8e0, 1.3e4, 1.1e6", "PBEsol": "3.7e-6, 1.6e-2, 2.3e2, 4.5e4", "RPBE": "3.3e-3, 3.6e0, 1.1e4, 9.0e5", "fastest_over_slowest": "1.2e3, 3.0e2, 58, 23"}, "descending by exchange": {"prefactor": "3.8e12, 3.8e12, 3.8e12, 3.8e12 (assumed to be that for hopping on the terrace, so these rates may be tenfold off or more)", "r²SCAN+rVV10": "3.5e2, 3.6e4, 7.2e6, 1.4e8", "PBEsol": "1.9e1, 3.5e3, 1.4e6, 3.7e7", "RPBE": "7.0e2, 6.3e4, 1.1e7, 1.8e8", "fastest_over_slowest": "37, 18, 7.9, 5"}}, "sites_and_saddles_in_r²SCAN+rVV10": {"terrace site": {"nearest_neighbours_A": "3 Ir at 2.35", "distance_beyond_the_edge's_row_A": -2.99, "height_over_the_edge's_row_A": 1.77, "most_displaced_atom_of_the_slab": "Ir, by 0.18 Å", "adatom's_Bader_charge_e": 0.83, "adatom's_Hirshfeld_moment_muB": 0.0, "change_in_the_work_function_eV": -0.85, "atoms_around_the_adatom_A": "Mo 0.00 0.00 0.00; Ir 0.00 1.35 -1.91; Ir 1.48 -1.14 -1.43; Ir -1.48 -1.14 -1.43; Ir 0.00 -3.33 -1.13; Ir 2.74 1.21 -1.98; Ir -2.74 1.21 -1.98; Ir 0.00 -0.75 -3.81"}, "saddle on the terrace": {"energy_over_the_terrace_site_eV": 0.587, "nearest_neighbours_A": "1 Ir at 2.28, 1 Ir at 2.29", "distance_beyond_the_edge's_row_A": -3.42, "height_over_the_edge's_row_A": 1.79, "most_displaced_atom_of_the_slab": "Ir, by 0.25 Å", "adatom's_Bader_charge_e": 0.82, "adatom's_Hirshfeld_moment_muB": 0.0, "change_in_the_work_function_eV": -0.82, "adatom's_rough_share_of_the_motion_along_the_path": 0.88, "atoms_around_the_adatom_A": "Mo 0.00 0.00 0.00; Ir 0.73 -1.67 -1.36; Ir -0.82 0.96 -1.90; Ir 1.95 0.80 -1.80; Ir -2.09 -1.49 -1.38; Ir 3.37 -1.52 -1.46; Ir -0.75 -3.77 -1.08; Ir -0.74 -1.17 -3.75; Ir 0.61 3.14 -2.40; Ir -3.49 0.79 -1.93"}, "site at the brink": {"energy_over_the_terrace_site_eV": -0.107, "nearest_neighbours_A": "2 Ir at 2.34, 1 Ir at 2.38", "distance_beyond_the_edge's_row_A": -0.6, "height_over_the_edge's_row_A": 1.74, "most_displaced_atom_of_the_slab": "Ir, by 0.17 Å", "adatom's_Bader_charge_e": 0.77, "adatom's_Hirshfeld_moment_muB": 0.0, "change_in_the_work_function_eV": -0.87, "atoms_around_the_adatom_A": "Mo 0.00 0.00 0.00; Ir -1.46 -1.04 -1.51; Ir 1.46 -1.04 -1.51; Ir 0.00 1.41 -1.92; Ir 2.72 1.28 -1.98; Ir -2.72 1.28 -1.98; Ir 0.00 -0.75 -3.80"}, "saddle of the descent by a hop": {"energy_over_the_terrace_site_eV": 0.782, "nearest_neighbours_A": "2 Ir at 2.30", "distance_beyond_the_edge's_row_A": 0.67, "height_over_the_edge's_row_A": 1.78, "most_displaced_atom_of_the_slab": "Ir, by 0.14 Å", "adatom's_Bader_charge_e": 0.69, "adatom's_Hirshfeld_moment_muB": 1.62, "cell's_moment_muB": 1.03, "change_in_the_work_function_eV": -0.97, "adatom's_rough_share_of_the_motion_along_the_path": 0.97, "atoms_around_the_adatom_A": "Mo 0.00 0.00 0.00; Ir -1.44 0.25 -1.77; Ir 1.44 0.25 -1.77; Ir 0.00 2.50 -2.27; Ir 0.00 0.48 -4.11; Ir 1.36 -1.80 -3.52; Ir -1.36 -1.80 -3.52"}, "saddle of the descent by exchange": {"energy_over_the_terrace_site_eV": 0.487, "nearest_neighbours_A": "1 Ir at 2.28, 2 Ir at 2.43", "distance_beyond_the_edge's_row_A": -0.39, "height_over_the_edge's_row_A": 1.29, "most_displaced_atom_of_the_slab": "Ir, by 1.33 Å, with its neighbours 1 Mo at 2.28, 1 Ir at 2.44, 1 Ir at 2.46 Å", "adatom's_Bader_charge_e": 0.9, "adatom's_Hirshfeld_moment_muB": 0.0, "change_in_the_work_function_eV": -0.6, "adatom's_rough_share_of_the_motion_along_the_path": 0.25, "atoms_around_the_adatom_A": "Mo 0.00 0.00 0.00; Ir -1.25 -1.72 -0.82; Ir 2.05 -0.64 -1.13; Ir 0.74 1.67 -1.61; Ir -1.93 1.59 -1.53; Ir 0.77 -0.44 -3.41; Ir -3.40 -0.63 -1.14; Ir -1.93 -0.44 -3.38; Ir -0.55 -2.79 -2.93; Ir 3.48 1.57 -1.59"}, "site at the step's foot": {"energy_over_the_terrace_site_eV": -1.575, "nearest_neighbours_A": "2 Ir at 2.46, 2 Ir at 2.54, 1 Ir at 2.72", "distance_beyond_the_edge's_row_A": 2.22, "height_over_the_edge's_row_A": -0.03, "most_displaced_atom_of_the_slab": "Ir, by 0.11 Å", "adatom's_Bader_charge_e": 0.97, "adatom's_Hirshfeld_moment_muB": 0.0, "change_in_the_work_function_eV": -0.42, "atoms_around_the_adatom_A": "Mo 0.00 0.00 0.00; Ir -1.40 0.05 -2.01; Ir 1.40 0.05 -2.01; Ir 1.37 2.10 -0.38; Ir -1.37 2.10 -0.38; Ir 0.00 -2.18 -1.62; Ir 0.00 2.39 -2.65; Ir 2.73 -2.22 -1.72; Ir -2.73 -2.22 -1.72"}, "saddle along the step's foot": {"energy_over_the_terrace_site_eV": -0.317, "nearest_neighbours_A": "1 Ir at 2.35, 1 Ir at 2.48, 1 Ir at 2.68, 1 Ir at 2.78", "distance_beyond_the_edge's_row_A": 2.81, "height_over_the_edge's_row_A": -0.19, "most_displaced_atom_of_the_slab": "Ir, by 0.20 Å", "adatom's_Bader_charge_e": 0.92, "adatom's_Hirshfeld_moment_muB": 1.09, "cell's_moment_muB": 0.7, "change_in_the_work_function_eV": -0.38, "adatom's_rough_share_of_the_motion_along_the_path": 0.89, "atoms_around_the_adatom_A": "Mo 0.00 0.00 0.00; Ir -0.36 0.77 -2.19; Ir 1.07 -1.60 -1.56; Ir -0.32 2.64 -0.35; Ir -1.69 -1.57 -1.56; Ir 2.38 0.68 -1.99; Ir 2.37 2.77 -0.35; Ir -3.08 0.69 -2.04; Ir 1.03 3.00 -2.59; Ir -0.34 -3.93 -1.20; Ir -3.06 2.77 -0.36; Ir -0.35 -1.27 -3.97"}}, "clean_surface": {"work_function_eV": {"r²SCAN+rVV10": 5.49, "PBEsol": 5.48, "RPBE": 5.22}}, "free_atom": {"moment_muB": {"r²SCAN+rVV10": 6.0, "PBEsol": 6.0, "RPBE": 6.0}}, "run_times": ["r²SCAN+rVV10 relaxation of a bulk metal in the DFT code (1 atoms): 12 s on 8 vCPUs (AMD EPYC).", "r²SCAN+rVV10 relaxation of a clean slab (80 atoms): 1,100 s on 16 vCPUs (AMD EPYC).", "search for sites and paths on the learned potential PET-MAD-S v1.6.0 (81 atoms): 360 s on 8 vCPUs (AMD EPYC).", "r²SCAN+rVV10 single points that steer the search in the DFT code, 7 runs (81 atoms): 485 to 1,190 s each on 16 vCPUs (AMD EPYC, AMD EPYC 9755, Intel Xeon).", "search for sites and paths on the learned potential PET-OMAD-S v1.0.0, corrected to the DFT points so far, 3 runs (81 atoms): 187 to 248 s each on 8 vCPUs (AMD EPYC).", "r²SCAN+rVV10 points that settle a minimum, and its search for lower states, in the DFT code, 3 runs (81 atoms): 1,753 to 2,889 s each on 16 vCPUs (AMD EPYC 9755, Intel Xeon).", "r²SCAN+rVV10 points that settle a saddle, and its search for lower states, in the DFT code, 3 runs (81 atoms): 1,671 to 2,744 s each on 16 vCPUs (AMD EPYC).", "convergence of a site or saddle in the DFT code, with no result as it ran out of memory: 1,513 s on 16 vCPUs (AMD EPYC).", "r²SCAN+rVV10 points that settle a saddle, and its search for lower states, in the DFT code (81 atoms): 3,913 s on 32 vCPUs (Intel Xeon).", "r²SCAN+rVV10 single point of a clean slab, with the search for lower states, in the DFT code (80 atoms): 826 s on 16 vCPUs (AMD EPYC).", "r²SCAN+rVV10 states of a free atom in the DFT code (1 atoms): 34 s on 8 vCPUs (AMD EPYC).", "r²SCAN+rVV10 single points for the adatom's vibrations in the DFT code, 6 runs (81 atoms): 434 to 1,822 s each on 16 vCPUs (AMD EPYC, Intel Xeon, Intel Xeon 6975P-C).", "PBEsol relaxation of a bulk metal in the DFT code (1 atoms): 8 s on 8 vCPUs (AMD EPYC).", "PBEsol relaxation of a clean slab, 2 runs (80 atoms): 39 to 290 s each on 16 vCPUs (AMD EPYC).", "PBEsol single point of a clean slab, with the search for lower states, in the DFT code (80 atoms): 305 s on 16 vCPUs (AMD EPYC).", "PBEsol states of a free atom in the DFT code (1 atoms): 10 s on 8 vCPUs (AMD EPYC).", "PBEsol points that settle a minimum, and its search for lower states, in the DFT code, 3 runs (81 atoms): 472 to 764 s each on 16 vCPUs (Intel Xeon, Intel Xeon 6975P-C).", "PBEsol points that settle a saddle, and its search for lower states, in the DFT code, 4 runs (81 atoms): 664 to 1,289 s each on 16 vCPUs (AMD EPYC, Intel Xeon 6975P-C).", "RPBE relaxation of a bulk metal in the DFT code (1 atoms): 9 s on 8 vCPUs (AMD EPYC).", "RPBE relaxation of a clean slab, 2 runs (80 atoms): 39 to 423 s each on 16 vCPUs (AMD EPYC).", "RPBE single point of a clean slab, with the search for lower states, in the DFT code (80 atoms): 300 s on 16 vCPUs (AMD EPYC).", "RPBE states of a free atom in the DFT code (1 atoms): 9 s on 8 vCPUs (AMD EPYC).", "RPBE points that settle a minimum, and its search for lower states, in the DFT code, 3 runs (81 atoms): 488 to 1,328 s each on 16 vCPUs (Intel Xeon, Intel Xeon 6975P-C).", "RPBE points that settle a saddle, and its search for lower states, in the DFT code, 4 runs (81 atoms): 896 to 2,423 s each on 16 vCPUs (AMD EPYC 9755, Intel Xeon)."]}